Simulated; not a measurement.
{"formula": "SbSeCl", "space_group": "Pnma", "property": "effective masses", "method": {"name": "r²SCAN+rVV10 without spin–orbit coupling or phonons, as the bare bands' conductivity masses, averaged over each edge's carriers at 300 K", "program": "The DFT code and BoltzTraP2 26.3.1", "known_error": "In our tests against HSE06 with spin–orbit coupling, r²SCAN's mean masses were 8% off for the electrons of 12 semiconductors and 13% off for the holes of nine, which were mostly too light."}, "notes": ["A carrier's mass is the harmonic mean over directions.", "The distance to the next band is the least at one k-point, among the states within 0.1 eV of the edge.", "Spin–orbit coupling on its heavy atoms can change the masses markedly.", "Coordinates of k are in the reciprocal axes of the conventional cell.", "The remaining notes are on the crystal's structure and ground state.", "The gap in r²SCAN+rVV10 is typically 20 to 30% too narrow, by our tests."], "caution": "The crystal's structure or ground state is in some doubt; see the notes after the results.", "values": {"electron_mass_mₑ": 0.5, "electron_masses_by_direction_mₑ": {"along b": 0.27, "along a": 0.7, "along c": 1.2}, "electron_density_of_states_mass_mₑ": 1.5, "effective_density_of_conduction_states_at_300_K_per_cm3": 4.8e+19, "conduction_bottom_at": "near k = (0.43, 0, 0.39)", "distance_to_the_next_conduction_band_eV": 0.0, "hole_mass_mₑ": 2.3, "hole_masses_by_direction_mₑ": {"along b": 1.1, "along c": 5.1, "along a": 6.8}, "hole_density_of_states_mass_mₑ": 3.1, "effective_density_of_valence_states_at_300_K_per_cm3": 1.3e+20, "valence_top_at": "Γ", "distance_to_the_next_valence_band_eV": 0.0}, "structure": {"cell": {"a": 8.383, "b": 4.036, "c": 9.299}, "sites": [["Sb", "4c", 0.1817, 0.25, 0.0802], ["Se", "4c", 0.0267, 0.25, 0.8338], ["Cl", "4c", 0.1537, 0.25, 0.4323]], "relaxed_in": "r²SCAN+rVV10", "starting_structure": "a calculated one from the Open Quantum Materials Database"}, "ground_state": {"method": "r²SCAN+rVV10", "program": "dft", "energy_above_hull_meV_per_atom": 0, "magnetic_order": "none"}, "notes_on_the_results": {"notes": ["The remaining notes are on the crystal's structure and ground state.", "The crystal's relaxation moved far from the starting structure."]}, "run_times": {"this_property": ["r²SCAN+rVV10 single point with band energies, 6 runs (12 atoms, 36 k-points): from 9 s (bands at 45 k-points) to 31 s (bands at 320 k-points) on 16 vCPUs (Intel Xeon), summing to 2.0 min.", "r²SCAN+rVV10 single point with band energies (12 atoms, 36 k-points, bands at 1 k-point): 11 s on 4 vCPUs (Intel Xeon).", "BoltzTraP2, band interpolation and Boltzmann transport (12 atoms, 5 bands, 658 irreducible k-points): 22 s on 4 vCPUs (AMD EPYC).", "Together these used 35 vCPU-minutes."]}}